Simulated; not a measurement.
{"formula": "Cu2O", "space_group": "I4_1/amd", "property": "refractive index and optical absorption", "method": {"name": "r²SCAN by independent particles, moved to HSE06's gap, without excitons, local fields, phonons or spin–orbit coupling", "program": "dft", "known_error": "In our tests on 54 crystals with direct gaps over 1.2 eV, it missed the refractive index measured below the gap by 3% on average, while Abbe numbers were about a quarter too high, and absorption near the edge was often only half the measured."}, "notes": ["The onsets share the error of HSE06's gap. In our tests on 80 compounds of Cu or Ag, HSE06 missed the measured gap by 0.35 eV on average, and was usually too narrow.", "Coordinates of k are in the reciprocal axes of the conventional cell.", "The remaining notes are on the crystal's structure and ground state.", "r²SCAN binds monovalent Cu in oxides too weakly against divalent Cu and the metal, by about 0.1 eV for each Cu atom in our test against measurement. So it makes Cu₂O unstable against CuO and Cu, though the real one is stable.", "r²SCAN puts Cu's and Ag's filled d levels too high, so such a compound's gap is typically 0.8 to 1.5 eV too narrow, and can close."], "caution": "Some of these results are doubtful; see the notes after them.", "values": {"refractive_index_at_long_wavelengths": 3.27, "electronic_permittivity": 10.7, "refractive_index_at_589_nm": 4.39, "refractive_index_at_589_nm_by_polarisation": {"across c": 4.81, "along c": 3.4}, "birefringence_at_long_wavelengths": 0.33, "birefringence_at_589_nm": 1.409, "abbe_number": null, "onset_of_direct_absorption_at_1_per_μm_eV": 1.49, "onset_above_band_gap_eV": 0.12, "onset_of_direct_absorption_at_10_per_μm_eV": 1.69, "direct_absorption_at_589_nm_per_μm": 37, "efficiency_of_an_ideal_solar_cell_0.5_μm_thick_by_direct_absorption_percent": 28.5}, "measured": ["Measured on Cu2O (Pn-3m): electronic permittivity 6.46.", "Measured on Cu2O (Pn-3m): electronic permittivity 6.2 (298 K).", "Measured on Cu2O (Pn-3m): electronic permittivity 6.25.", "Measured on Cu2O (cuprite, Pn-3m): refractive index 2.849 (298 K, red light).", "Measured on Cu2O (cuprite): refractive index 2.85 (single crystal, approximate).", "Measured on Cu2O (cuprite, Pn-3m): refractive index 2.8.", "Measured on Cu2O (amorphous): refractive index 2.963 (at 486 nm, artificial).", "Measured on Cu2O (cuprite, Pn-3m): refractive index 2.849 (red light)."], "structure": {"origin_choice": 2, "cell": {"a": 3.702, "c": 10.151}, "sites": [["Cu", "8e", 0, 0.25, 0.1538], ["O", "4a", 0, 0.75, 0.125]], "relaxed_in": "r²SCAN", "starting_structure": "a calculated one from the Open Quantum Materials Database"}, "ground_state": {"method": "r²SCAN", "program": "dft", "energy_above_hull_meV_per_atom": 126, "magnetic_order": "none"}, "notes_on_the_results": {"notes": ["Every transition is moved up by 0.84 eV, which makes the least direct gap 1.48 eV, as in HSE06. The band gap in HSE06 is 1.37 eV, and without phonons nothing is absorbed between the two.", "The transition across r²SCAN's least direct gap, at a point near k = (0.43, 0.43, 0), is weak: its Kane energy 2|p|²/m is 0.99 eV, as a mean over polarisations (0.00 across c and 3.0 along c). The first transition at that point whose mean Kane energy is 1 eV or more lies 0.15 eV higher.", "Some polarisation reaches 1 per μm at 1.48 eV, and at 1.61 eV all of them do, a spread of 0.13 eV. By axis, it is first reached at 1.61 eV across c and 1.48 eV along c.", "Up to 8 eV, the mean ε₂, smoothed, has a peak of 15 at 2.2 eV.", "Light of 589 nm lies above the direct gap, so the index there is the real part of a complex one, which we haven't tested and which can change fast with the wavelength. The mean index doesn't rise from 656 nm to 486, where it is 4.33 and 3.02, so it has no Abbe number.", "Sunlight (AM1.5G) offers 34.1 mA/cm² above the band gap of 1.37 eV, of which a film 500 nm thick on a mirror, with no reflection at its front, absorbs 29.0 by direct transitions. With only the radiative loss of a perfect absorber with that gap, a film's efficiency would be 28.5%. That is as uncertain as the absorption near the edge.", "The shift exceeds the gap that it corrects, so the strength of the absorption near the edge is uncertain.", "The remaining notes are on the crystal's structure and ground state.", "The crystal's relaxation began in space group P4_32_12 with 12 atoms in the primitive cell, and ended within 0.03 Å of the higher symmetry of space group I4_1/amd.", "Another structure of this formula, a measured one (COD 9007497) in space group Pn-3m, lies 100 meV per atom below the crystal."]}, "run_times": {"this_property": ["HSE06 single point with band energies (6 atoms, 243 k-points, bands at 7 k-points): 35 s on 16 vCPUs (Intel Xeon).", "r²SCAN single point with independent-particle optics, 2 runs (6 atoms, 512 k-points): 8 s (1 k-point for the optics, 9 empty bands) and 2.4 min (17 empty bands) on 4 vCPUs.", "Together these used 19 vCPU-minutes."]}}